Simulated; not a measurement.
{"material": "amorphous Dy₀.₈Ta₀.₂O₁.₇ on GaN", "family": "amorphous insulators on GaN and silicon carbide", "design": {"channel": "GaN", "host": "Dy", "guest": "Ta", "share": 0.2, "nitrogen": 0}, "what": "band alignment of amorphous Dy₀.₈Ta₀.₂O₁.₇ on GaN(0001)", "method": "The line-up is the mean of 10 stacks in r²SCAN, and the insulator's edges are the median of 6 vibrating cells in dielectric-dependent PBE0. All were quenched with the learned potential PET-MAD. The channel's edges are HSE06's, with spin–orbit coupling. The code is our DFT code, but for the channel's lattice and spin–orbit shift and the permittivity, which are VASP's. The interfaces are abrupt, with no interlayer. A stack has a gap if r²SCAN gives it over 0.3 eV at its one k-point. The others are averaged in, and the barriers are unsound if they are the majority. The optical permittivity is from r²SCAN in VASP.", "check_against_measurements": {"summary": "Barriers for holes were compared with 18 photoemission values from three groups, mostly of simple oxides on GaN. A change of insulator within one group's values was 0.63 eV off, against 1.03 eV for predicting no change, but among the metal oxides alone it was hardly better than predicting no change. Barriers for electrons failed the same check (1.6 eV off, no better than no change), and oxynitrides, the interface's own dipole and the other properties are unchecked.", "properties": {"barrier for holes": {"bar": "missed, with an error in a change of 0.63 eV, where 0.5 was allowed and predicting no change gives 1.03", "least_change_taken_as_resolved": "0.65 eV"}}, "failed": {"barrier for electrons": "an error in a change of 1.63 eV, against a bar of 0.50 and 1.60 for predicting no change"}}, "known_limit": "Against 12 measured cases on GaN and SiC, ten of this method's conduction edges were within about 0.8 eV, as often high as low. MgO's was about 3 eV too low, and that of an oxide of Al and Ti 1.5 eV too high. So a change in the barrier for electrons between insulators was no better than predicting none. Where our DFT code holds a lanthanide's 4f shell in the core, it uses pslibrary's PAW files with an added f projector. That projector was set by agreement with VASP, so a repeat in VASP isn't wholly independent.", "caveats": ["The learned potential treated Dy as Y. DFT has Dy with its 4f shell in the core, so the edges leave out any 4f levels.", "By our own rule, a cell is partly crystallised if its cations' strongest Bragg peak is over half a perfect crystal's. Glassy ones have 0.15 to 0.4 of it, and some lie between.", "The hybrid's gaps of these glasses can miss those of real films by about 2 eV either way. Silica's is 9.9 eV against a measured 8.9 (Afanas'ev and Stesmans, 2000), and MgO's barriers on GaN are 2.3 eV for holes and 0.1 for electrons, against a measured 1.2 and 2.8 (Supardan and colleagues, 2019)."], "percent_of_stacks_with_a_gap": 100.0, "channel_gap_ev": 3.154, "values": {"electron_barrier_ev": 1.621, "hole_barrier_ev": 0.981, "insulator_gap_ev": 5.756, "density_g_cm3": 8.175, "optical_permittivity": 3.87}, "standard_errors_of_sampling": {"electron_barrier_ev": 0.196, "hole_barrier_ev": 0.18, "insulator_gap_ev": 0.071, "density_g_cm3": 0.056, "optical_permittivity": 0.036}, "partly_crystallised_but_counted_with_the_rest": {"stacks": "0 of 10", "cells_of_the_glass": "1 of 6"}, "definitions": "The barrier for holes is the channel's valence edge less the insulator's, and that for electrons is the insulator's conduction edge less the channel's. By our own rule, the glass's valence edge passes over one filled level for every 20 anions, which in oxides usually puts it 0.2 to 0.7 eV under the highest, and with nitrogen can put it further. Its conduction edge passes over up to as many empty levels that are spread over fewer than ten atoms.", "run_times": ["r²SCAN and HSE06 on the channel's crystal in our DFT code (4 atoms): 11 s on 16 vCPUs (Intel Xeon).", "melt, quench and vibrations of the glass with PET-MAD, 6 runs (97 atoms): 867 to 1,412 s each on 4 vCPUs (Intel Xeon).", "r²SCAN relaxation of the glass in our DFT code, 6 runs (97 atoms): 192 to 1,013 s each on 16 vCPUs (Intel Xeon).", "levels of the glass in our DFT code, once with HSE06 and twice with dielectric-dependent PBE0, 6 runs (97 atoms): 287 to 488 s each on 16 vCPUs (Intel Xeon).", "melt and quench of the insulator on the channel with PET-MAD, 10 runs (285 atoms): 912 to 1,509 s each on 16 vCPUs (AMD EPYC, Intel Xeon).", "r²SCAN relaxation of the stack in our DFT code, 10 runs (375 atoms): 426 to 1,205 s each on 16 vCPUs (Intel Xeon)."]}